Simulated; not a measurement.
{"formula": "Ca4Ta2O9", "space_group": "P2_1/c", "property": "point defect", "of": {"defect": "Ta on Ca's site", "site": ["Ca", "2d", 0.5, 0, 0.5]}, "method": {"name": "r²SCAN supercell at one k-point, searched from several starting structures in PBEsol, corrected for its size, and set against HSE06's band edges", "program": "VASP 6.6.1, with our DFT code for the band edges and the permittivity, and pydefect 0.10.1 for the correction"}, "notes": ["Where Ta has a partly filled d or f shell, its levels are less sure, since r²SCAN misplaces such a shell.", "The remaining notes are on the crystal's structure and ground state.", "In a wide-gap oxide of Ti, V, Nb, Ta, Mo or W, the gap in r²SCAN is typically 0 to 15% below the measured edge of absorption, by our tests."], "caution": "Some of these results are doubtful; see the notes after them.", "structure": {"cell": {"a": 9.807, "b": 5.519, "c": 17.046, "beta": 124.04}, "sites": [["Ca", "2a", 0, 0, 0], ["Ca", "2d", 0.5, 0, 0.5], ["Ca", "4e", 0.0463, 0.0196, 0.395], ["Ca", "4e", 0.2855, 0.5033, 0.7709], ["Ca", "4e", 0.3773, 0.0183, 0.0715], ["Ta", "4e", 0.174, 0.5079, 0.3358], ["Ta", "4e", 0.3322, 0.5105, 0.1641], ["O", "4e", 0.0458, 0.699, 0.7498], ["O", "4e", 0.1226, 0.6154, 0.4238], ["O", "4e", 0.172, 0.1702, 0.5533], ["O", "4e", 0.1979, 0.7039, 0.6293], ["O", "4e", 0.2236, 0.0923, 0.735], ["O", "4e", 0.2638, 0.2103, 0.4038], ["O", "4e", 0.378, 0.6783, 0.3987], ["O", "4e", 0.4434, 0.6183, 0.1069], ["O", "4e", 0.48, 0.2089, 0.2176]], "relaxed_in": "r²SCAN", "starting_structure": "a calculated one from the Materials Project"}, "values": {"host_band_gap_eV": 5.58, "stable_charges": [3, 2, 1, 0], "further_charges_may_be_stable": true, "transition_levels": [{"charges": "+3/+2", "above_valence_band_eV": 4.69, "below_conduction_band_eV": 0.88}, {"charges": "+2/+1", "above_valence_band_eV": 4.86, "below_conduction_band_eV": 0.72}, {"charges": "+1/0", "above_valence_band_eV": 4.97, "below_conduction_band_eV": 0.61}], "formation_energy_with_fermi_level_at_valence_band_top_eV": {"+3": -12.46, "+2": -7.77, "+1": -2.91, "0": 2.06, "-2": 13.36}, "formation_energy_with_fermi_level_in_mid_gap_eV": -4.09, "growth_for_these_energies": {"favours_the_defect": "most", "chemical_potentials_from_elements_at_0_K_eV": {"Ta": 0.0, "Ca": -2.15}, "in_equilibrium_with": ["elemental Ta", "solid Ca₂Ta₂O₇ (structure by analogy)"]}, "opposite_growth": {"chemical_potentials_from_elements_at_0_K_eV": {"Ta": -9.44, "Ca": -5.34}, "in_equilibrium_with": ["O₂ gas at 1000 K and 1 bar", "solid CaO from the Materials Project"], "adds_to_formation_energy_eV": 6.26}, "unpaired_electrons": {"+3": 0, "+2": 1, "+1": 2, "0": 3}, "capture_of_a_carrier": {"charge_before": 2, "captures": "hole", "zero_phonon_line_eV": 4.69, "relaxation_energy_eV": 0.77, "mean_phonon_energy_meV": 81, "huang_rhys_factor": 9.6, "classical_barrier_to_nonradiative_capture_eV": 4.97, "emission_peak_if_radiative_eV": 3.92, "emission_width_at_300_K_eV": 0.61}}, "ground_state": {"method": "r²SCAN", "program": "our DFT code", "energy_above_hull_meV_per_atom": 0, "magnetic_order": "none"}, "notes_on_the_results": {"notes": ["Charges from +3 to −3 were calculated, in a supercell of 120 atoms whose images lie 11.0 Å apart. There, at one mean-value k-point, away from Γ, VASP relaxed 29 defect structures with PBEsol, and then, with r²SCAN, the best at each charge that the defect held. A relaxation stops, often at its first step in the second functional, once it is predicted to gain under 4 meV more in the first or 8 meV in the second, and that gain is counted. One that runs out of steps may have up to 50 meV left. The size correction (after Kumagai and Oba) uses a static permittivity of 19 to 36 by axis. Of three sites it is on the one that is lowest at a charge of +3, by 1.89 and 2.13 eV in PBEsol. Its other charges were started only there, and on another site its levels may differ. Of the five sites that Ca has, only three were calculated.", "Aligned by the mean electrostatic potential, HSE06's valence-band top lies 0.74 eV below r²SCAN's, and its conduction-band bottom 0.34 eV above r²SCAN's, whose gap is 4.50 eV with the supercell's settings. These values leave out spin–orbit coupling, which narrows the ground state's gap by 0.05 eV. Unless it is said below, a deep level stays put while those edges move, so its depth changes by that edge's shift.", "It isn't clear whether one of its orbitals shifts with a band edge from r²SCAN to HSE06, which leaves its acceptor level (between 5.25 and 5.58 eV above the valence-band top) unsettled.", "At a charge of +3, it has 6 O at 2.01 Å, where Ca had 6 O at 2.28 Å. At a charge of +2, with one unpaired electron and 54% of the atoms' spin on one Ta, it has 6 O at 2.00 to 2.07 Å, where Ca had 6 O at 2.28 Å. At a charge of +1, with two unpaired electrons and 42% of the atoms' spin on one Ta, it has 6 O at 2.04 to 2.08 Å, where Ca had 6 O at 2.28 Å. At a charge of 0, with three unpaired electrons and 39% of the atoms' spin on one Ta, it has 6 O at 2.08 Å, where Ca had 6 O at 2.28 Å.", "At a charge of +2 the defect can capture a hole from the valence-band top, which frees 4.69 eV. The atoms then move, by 1.4 amu^½ Å in mass-weighted distance, and give 0.77 eV to phonons, so the emission peaks at 3.92 eV. Of that relaxation, 0.41 eV is the correction for the cell's size, mostly for the ions' polarisation beyond it. The motion and its forces are only those within the cell. By the forces that set off that motion, the phonons' mean energy is 81 meV, and so the Huang–Rhys factor is 9.6. That makes the band 0.59 eV wide at half its height in the cold, and 0.61 eV at 300 K. The two states' parabolas cross 5.0 eV up, which is the classical barrier to capture without light. Any error in HSE06's gap passes into these energies. Stiff modes rule the phonons' mean energy, so the Huang–Rhys factor is a lower bound. This isn't the light of a transition within Ta's own d or f shells, which wasn't calculated. The hole is taken from its band's edge, though by this method it first traps itself in this crystal, by 1.06 eV, which would lower the zero-phonon line by as much. In our tests in GaN, this method's emission peaks were 0.15 to 0.9 eV too low.", "These numbers aren't settled, and are only for information. With the Fermi level at the valence-band top, the formation energy came out at 7.64 eV at a charge of −1 and 18.86 eV at −3.", "O₂ is taken as no richer than at 1000 K and 1 bar, and all else is at 0 K. With the Fermi level less than 4.15 eV above the valence-band top its energy is below zero, so it would form until it had pushed the Fermi level back.", "At a charge of −2, where it isn't stable, the last carriers may be the band's own, which only so small a cell holds near the defect. The charges +2 and +1 are stable by 0.08 eV at most, which is within this method's error, so they may not all be stable. Each charge's spin was chosen at a k-point that splits degenerate levels, and in PBEsol unless another came close there, so a higher one may be the true one. Only the nearest neighbours are listed, so longer bonds may be left out. In such a compound of Ta, HSE06's gap may be too wide as well as too narrow, and the levels' depths err with it. The edges' error also passes into the formation energies of charged states, and of those with a shallow or localised carrier."], "on_the_method": {"known_error": "This sort of defect wasn't checked systematically, but donors' levels deeper than 0.1 eV were 0.4 eV from measured ones on average, and anion vacancies' 0.6 eV; formation energies were 0.5 eV off for Schottky and Frenkel pairs, nearly all in halides, and a like calculation of neutral oxygen vacancies was 0.8 eV off."}}, "run_times": {"this_property": ["Our DFT code, r²SCAN single point (60 atoms, 16 k-points): 13 s on 16 vCPUs (AMD EPYC).", "Our DFT code, HSE06 single point with band energies (60 atoms, 8 k-points, bands at 3 k-points): 5.3 min on 32 vCPUs (AMD EPYC).", "Our DFT code, r²SCAN single point with band energies (60 atoms, 30 k-points, bands at 4 k-points): 22 s on 16 vCPUs (AMD EPYC).", "Our DFT code, r²SCAN DFPT Γ-point phonons, permittivity and Born charges with their ground state (60 atoms, 16 k-points, further k-points of its own for the field's response): 6.3 min on 16 vCPUs (AMD EPYC).", "pydefect, finite-size charge corrections, 34 runs: 2 to 3 s each on 4 vCPUs (AMD EPYC), summing to 85 s.", "Its runs, timed or not, include those on the perfect crystal, and any on an element, but not those behind its hull of competing phases."]}}